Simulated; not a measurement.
{"material": "amorphous SiO₂/largely crystalline HfO₂ with an oxide layer of 50% Dy and 50% Li", "family": "dipole layers between amorphous silica and largely crystalline hafnia", "design": {"dopant": "Li", "codopant": "Dy", "share": 50}, "added_cations_1e14_per_cm2": {"Dy": 3.63, "Li": 3.63}, "method": "Learned potentials made this structure. NEP89 quenched the two films, and PET-MAD relaxed them, and then, with every mass set to 25 u, melted the middle of the stack at 5000 K, held it at 3200 K for 4.5 ps, cooled it to 1400 K in 9 ps and then to 100 K, and relaxed it. r²SCAN in our DFT code at 500 eV (PAW, Γ point, dipole correction) then relaxed it for up to 12 steps, towards 0.12 eV/Å. Atoms tagged 0 stayed where the potentials put them, and those tagged 2 moved as one body. The undoped stacks' and crystalline oxides' values were calculated beforehand in our DFT code, with the same PAW files. A threshold shift is the vacuum step of a blank, which is the same stack with a layer of HfO₂, less this stack's. The learned potential is poor for open 4f shells, so it melted Y in place of Dy, and only the DFT relaxation tells the two apart. There Dy is trivalent, with its 4f electrons held in the core, so their levels are left out of the gap.", "check_against_measurements": "This method missed its check: for six elements, differences between mean shifts were 0.32 V off, where 0.25 was allowed and predicting no change gives 0.44. That supports a large change's direction, and not its size. The other quantities are unchecked. Measured with Dy alone, in other stacks: about −0.25 V from a 1 nm cap, of which an unknown share reached the interface (Van Elshocht et al., Journal of Vacuum Science and Technology B 27, 209, 2009). No measured shift was compared for Li.", "limits": "There is no silicon channel, gate metal or fixed charge, and the layer was put at the interface by hand. The potentials have no explicit long-range electrostatics. PET-MAD's energies favour large dipoles more than r²SCAN's do, so it probably exaggerates differences between layers. The slab's free faces can set its gap. The melt's height is fixed by an assumed volume for each oxide, which the added thickness mostly repeats.", "note": "This is one small glass. Its step scatters from glass to glass by 0.6 to 1.2 V, depending on the layer, so only the mean of many is a prediction. A state's shares are as our DFT code divides it among the atoms, and another division would give other shares.", "caution": "Some of these results are doubtful; see the notes after them.", "zero_of_the_shifts": "The blank only adds HfO₂ to HfO₂, which should shift nothing, yet its vacuum step lies 0.26 ± 0.05 V from that of the stack with no layer, for an unknown cause. So the zero of these shifts is unsure by about that much, and those from the blank were mostly more negative than the measured ones.", "threshold_shift_of_all_cells_V": {"mean": -0.614, "standard_error": 0.071, "cells": 128, "mean_from_the_stack_with_no_layer": -0.349}, "r2SCAN": {"vacuum_step_hafnia_less_silica_eV": -0.543, "slab_gap_eV": 4.404, "highest_filled_state_shares": {"Si": 0.0, "O": 0.94, "Hf": 0.04, "Dy": 0.02, "Li": 0.01}, "lowest_empty_state_shares": {"Si": 0.0, "O": 0.41, "Hf": 0.59, "Dy": 0.0, "Li": 0.0}, "threshold_shift_V": -0.83, "largest_force_left_eV_per_angstrom": 0.114, "dopants": {"Dy": {"effective_coordination_number": 5.13, "oxygen_bond_angstrom": 2.243, "share_of_its_oxygens_on_Si": 0.47, "share_of_its_oxygens_on_Hf": 0.58}, "Li": {"effective_coordination_number": 2.91, "oxygen_bond_angstrom": 1.978, "share_of_its_oxygens_on_Si": 0.69, "share_of_its_oxygens_on_Hf": 0.31}}, "Si_O_Si_bridges": 43, "oxygens_on_one_Si": 10, "O_O_bonds": 0}, "structure_from_the_learned_potentials": {"cell_angstrom": [10.5, 10.5, 28.0], "elements": "Si Si Si O Si O Si O O O O Si Si Si Si O O Si O Si Si O O Si O Si O O Si O O Si O Si O Si Si O Si Si Si O O O O O O O O Si O O O O Si O O O O O O O O O O O O O O O O O O Hf Hf O O O O O O O O O Hf O O O O O O O O Hf O O O Hf O Hf O O Hf O Hf Hf Hf O O O Hf O O Hf Hf O O Hf O O Hf Hf O O O Hf Hf O O Hf Hf O Hf O O O O Hf Hf O O Hf O O Dy O O O Li Li O O O Li O Li Dy O Dy Dy", "tags": "1011110001110111010111011010011010000100011100000101010010010000010101112111121121112221222121112212112211222222221122221121211112112121121212211111111111111111", "positions_angstrom": [[4.131, 9.253, 11.97], [4.583, 10.281, 6.047], [4.384, 6.495, 10.657], [0.715, 0.277, 11.17], [1.809, 10.016, 10.301], [8.239, 4.191, 10.033], [7.96, 3.932, 8.433], [3.571, 0.845, 5.29], [2.392, 4.998, 7.552], [9.041, 0.491, 12.345], [5.64, 6.604, 9.626], [8.345, 7.878, 11.686], [2.43, 1.911, 5.806], [7.413, 0.172, 12.097], [3.305, 4.335, 12.722], [3.851, 2.798, 12.785], [4.439, 0.126, 7.65], [0.229, 3.754, 12.405], [9.932, 1.533, 7.306], [8.216, 4.907, 11.558], [9.872, 1.134, 11.091], [4.584, 7.683, 11.741], [4.771, 2.489, 8.828], [5.466, 10.243, 14.51], [4.283, 5.129, 11.61], [3.667, 1.329, 8.452], [3.069, 6.482, 9.704], [2.744, 3.464, 5.378], [8.448, 7.494, 6.604], [8.85, 7.91, 13.199], [1.796, 1.228, 15.817], [3.612, 7.319, 6.334], [9.846, 5.034, 11.808], [7.721, 10.218, 5.866], [0.664, 5.128, 5.686], [2.115, 6.365, 8.383], [6.062, 6.389, 8.073], [6.987, 1.478, 11.287], [2.249, 4.91, 5.927], [8.604, 1.15, 8.159], [9.87, 1.815, 5.702], [1.756, 4.298, 12.19], [0.996, 9.065, 9.23], [9.549, 7.942, 10.565], [9.361, 3.34, 5.365], [0.924, 1.578, 5.237], [7.606, 2.42, 7.975], [9.434, 7.773, 7.882], [8.337, 8.736, 5.564], [10.362, 7.889, 9.196], [4.711, 6.505, 7.213], [4.903, 10.371, 11.158], [7.852, 10.403, 7.479], [10.303, 3.181, 13.808], [9.651, 4.77, 6.108], [9.295, 4.494, 7.681], [0.635, 6.418, 9.068], [6.132, 10.405, 5.521], [3.072, 6.178, 5.278], [7.516, 4.182, 12.792], [4.128, 8.732, 5.748], [7.008, 7.414, 7.298], [8.808, 6.131, 5.774], [6.715, 4.896, 8.062], [2.352, 7.602, 7.344], [6.768, 0.077, 13.575], [8.712, 0.802, 5.122], [2.798, 0.662, 9.673], [2.51, 1.845, 7.434], [9.119, 0.894, 9.664], [7.629, 6.423, 11.413], [10.368, 2.675, 11.196], [8.667, 1.696, 22.804], [3.152, 6.893, 18.608], [8.508, 10.492, 18.747], [4.464, 6.766, 17.056], [5.131, 1.192, 15.26], [8.637, 3.447, 20.85], [9.79, 1.755, 19.217], [9.715, 3.258, 17.061], [0.982, 8.682, 22.877], [4.51, 8.585, 19.179], [7.253, 5.151, 18.716], [9.789, 5.071, 19.111], [4.791, 5.184, 21.334], [8.67, 8.688, 22.813], [8.634, 10.436, 20.858], [7.407, 9.177, 11.4], [5.911, 3.438, 21.037], [3.421, 1.689, 22.816], [8.64, 6.946, 20.848], [4.518, 10.439, 17.381], [0.667, 6.941, 21.048], [3.187, 3.566, 18.677], [1.823, 3.647, 16.983], [1.984, 5.226, 18.923], [3.423, 8.68, 22.804], [7.381, 6.938, 22.43], [2.076, 8.883, 18.408], [10.047, 5.192, 21.335], [7.252, 1.704, 19.013], [7.041, 7.109, 17.117], [7.376, 3.442, 22.43], [3.388, 6.918, 20.856], [8.265, 6.997, 18.83], [3.229, 10.459, 18.829], [10.047, 8.687, 21.347], [3.382, 10.441, 20.859], [3.382, 3.429, 20.85], [3.421, 5.175, 22.81], [10.048, 1.69, 21.342], [0.98, 1.69, 22.872], [0.978, 5.19, 22.868], [7.378, 10.44, 22.438], [5.836, 8.781, 17.466], [10.189, 8.635, 15.45], [0.659, 3.44, 21.051], [2.132, 10.436, 22.447], [6.232, 8.685, 22.862], [0.66, 10.437, 21.064], [8.416, 3.366, 18.707], [5.963, 5.208, 17.135], [6.226, 5.189, 22.859], [9.791, 5.367, 15.517], [8.668, 5.196, 22.801], [0.42, 5.188, 17.345], [5.843, 1.625, 17.486], [4.224, 9.695, 13.546], [4.525, 5.156, 19.109], [2.13, 6.932, 22.441], [0.359, 8.575, 17.285], [1.693, 6.812, 16.965], [4.79, 1.689, 21.34], [9.785, 8.705, 19.184], [6.228, 1.695, 22.863], [4.576, 1.787, 19.173], [7.1, 10.484, 17.218], [4.799, 8.684, 21.337], [0.65, 1.776, 17.286], [5.906, 10.439, 21.053], [10.072, 0.024, 17.361], [2.131, 3.436, 22.439], [5.913, 6.934, 21.039], [2.067, 1.638, 18.71], [8.576, 7.152, 15.292], [2.597, 9.144, 11.398], [7.249, 8.757, 19.018], [6.824, 5.289, 15.29], [6.05, 5.14, 13.593], [10.332, 4.777, 9.835], [7.096, 3.24, 16.959], [5.83, 8.973, 15.437], [4.504, 3.409, 17.024], [9.92, 9.419, 13.786], [9.629, 6.974, 17.395], [3.129, 6.32, 15.586], [8.512, 3.746, 15.013], [3.449, 4.859, 14.247], [5.001, 1.979, 10.999], [3.319, 2.591, 15.201]]}, "structure_after_r2SCAN": {"cell_angstrom": [10.5, 10.5, 28.0], "elements": "Si Si Si O Si O Si O O O O Si Si Si Si O O Si O Si Si O O Si O Si O O Si O O Si O Si O Si Si O Si Si Si O O O O O O O O Si O O O O Si O O O O O O O O O O O O O O O O O O Hf Hf O O O O O O O O O Hf O O O O O O O O Hf O O O Hf O Hf O O Hf O Hf Hf Hf O O O Hf O O Hf Hf O O Hf O O Hf Hf O O O Hf Hf O O Hf Hf O Hf O O O O Hf Hf O O Hf O O Dy O O O Li Li O O O Li O Li Dy O Dy Dy", "tags": "1011110001110111010111011010011010000100011100000101010010010000010101112111121121112221222121112212112211222222221122221121211112112121121212211111111111111111", "positions_angstrom": [[4.155, 9.262, 11.863], [4.583, 10.281, 6.047], [4.411, 6.523, 10.614], [0.763, 0.253, 11.186], [1.823, 10.01, 10.257], [8.28, 4.177, 9.998], [7.96, 3.932, 8.433], [3.571, 0.845, 5.29], [2.392, 4.998, 7.552], [9.056, 0.546, 12.234], [5.666, 6.665, 9.604], [8.354, 7.923, 11.546], [2.43, 1.911, 5.806], [7.46, 0.195, 11.859], [3.362, 4.361, 12.57], [3.869, 2.814, 12.657], [4.439, 0.126, 7.65], [0.322, 3.767, 12.248], [9.932, 1.533, 7.306], [8.276, 4.93, 11.479], [9.954, 1.153, 11.017], [4.615, 7.683, 11.724], [4.771, 2.489, 8.828], [5.52, 10.29, 14.299], [4.375, 5.119, 11.485], [3.667, 1.329, 8.452], [3.083, 6.508, 9.683], [2.744, 3.464, 5.378], [8.448, 7.494, 6.604], [8.808, 8.047, 13.052], [1.978, 1.194, 15.579], [3.612, 7.319, 6.334], [9.904, 5.046, 11.712], [7.721, 10.218, 5.866], [0.664, 5.128, 5.686], [2.115, 6.365, 8.383], [6.062, 6.389, 8.073], [7.057, 1.491, 11.023], [2.249, 4.91, 5.927], [8.604, 1.15, 8.159], [9.87, 1.815, 5.702], [1.83, 4.345, 12.004], [1.013, 9.094, 9.158], [9.627, 7.96, 10.531], [9.361, 3.34, 5.365], [0.924, 1.578, 5.237], [7.606, 2.42, 7.975], [9.434, 7.773, 7.882], [8.337, 8.736, 5.564], [10.399, 7.905, 9.157], [4.711, 6.505, 7.213], [4.934, 10.342, 11.003], [7.852, 10.403, 7.479], [10.425, 3.134, 13.628], [9.651, 4.77, 6.108], [9.295, 4.494, 7.681], [0.64, 6.417, 9.045], [6.132, 10.405, 5.521], [3.072, 6.178, 5.278], [7.559, 4.158, 12.661], [4.128, 8.732, 5.748], [7.008, 7.414, 7.298], [8.808, 6.131, 5.774], [6.715, 4.896, 8.062], [2.352, 7.602, 7.344], [6.754, 0.118, 13.293], [8.712, 0.802, 5.122], [2.782, 0.68, 9.655], [2.51, 1.845, 7.434], [9.214, 0.836, 9.608], [7.686, 6.438, 11.309], [10.469, 2.696, 11.021], [8.871, 1.752, 22.465], [3.319, 6.959, 18.269], [8.697, 10.546, 18.417], [4.606, 6.784, 16.727], [5.255, 1.256, 15.017], [8.84, 3.503, 20.511], [9.989, 1.813, 18.883], [9.884, 3.32, 16.746], [1.186, 8.738, 22.539], [4.696, 8.63, 18.85], [7.446, 5.2, 18.415], [9.986, 5.125, 18.778], [4.995, 5.24, 20.995], [8.874, 8.744, 22.475], [8.838, 10.491, 20.519], [7.451, 9.213, 11.143], [6.115, 3.494, 20.699], [3.625, 1.745, 22.477], [8.844, 7.002, 20.51], [4.706, 10.497, 17.087], [0.87, 6.997, 20.71], [3.359, 3.621, 18.366], [1.992, 3.675, 16.66], [2.17, 5.285, 18.582], [3.626, 8.735, 22.465], [7.584, 6.993, 22.091], [2.275, 8.936, 18.052], [10.251, 5.248, 20.996], [7.445, 1.753, 18.7], [7.185, 7.163, 16.855], [7.579, 3.498, 22.091], [3.592, 6.974, 20.517], [8.452, 7.05, 18.516], [3.392, 10.521, 18.501], [10.251, 8.743, 21.008], [3.585, 10.497, 20.52], [3.586, 3.485, 20.511], [3.624, 5.231, 22.471], [10.251, 1.746, 21.003], [1.184, 1.746, 22.534], [1.181, 5.246, 22.529], [7.582, 10.495, 22.099], [6.025, 8.856, 17.191], [10.346, 8.665, 15.141], [0.863, 3.496, 20.713], [2.336, 10.492, 22.109], [6.435, 8.741, 22.523], [0.864, 10.493, 20.725], [8.601, 3.42, 18.395], [6.106, 5.26, 16.882], [6.43, 5.244, 22.52], [9.937, 5.413, 15.198], [8.871, 5.252, 22.462], [0.589, 5.238, 17.004], [6.023, 1.685, 17.194], [4.217, 9.766, 13.413], [4.72, 5.208, 18.779], [2.334, 6.988, 22.102], [0.541, 8.624, 16.948], [1.854, 6.865, 16.623], [4.994, 1.745, 21.001], [9.986, 8.757, 18.85], [6.432, 1.751, 22.524], [4.757, 1.844, 18.853], [7.285, 10.544, 16.893], [5.002, 8.739, 20.998], [0.807, 1.826, 16.99], [6.11, 10.495, 20.715], [10.24, 0.076, 17.033], [2.335, 3.492, 22.1], [6.116, 6.99, 20.7], [2.244, 1.699, 18.403], [8.698, 7.181, 15.054], [2.632, 9.095, 11.288], [7.452, 8.828, 18.717], [6.979, 5.366, 15.041], [6.106, 5.169, 13.426], [10.338, 4.711, 9.698], [7.266, 3.293, 16.664], [5.949, 9.01, 15.171], [4.678, 3.456, 16.732], [9.994, 9.514, 13.542], [9.803, 7.022, 17.076], [3.274, 6.429, 15.279], [8.623, 3.783, 14.799], [3.529, 4.914, 14.067], [5.048, 1.963, 10.942], [3.434, 2.623, 14.988]]}, "notes_on_the_results": {"known_limit": "Where our DFT code holds a lanthanide's 4f shell in the core, it uses pslibrary's PAW files with an added f projector. That projector was set by agreement with VASP, so a repeat in VASP isn't wholly independent. "}, "run_times": ["melt and quench of 2 cells with the learned potential PET-MAD, 64 runs (160 atoms): 2,082 to 7,195 s each on 4 vCPUs (AMD EPYC, Intel Xeon).", "r²SCAN relaxation in our DFT code, 128 runs (160 atoms): 103 to 866 s each on 16 vCPUs (AMD EPYC, Intel Xeon).", "HSE06 single point in our DFT code, 4 runs (160 atoms): 633 to 886 s each on 16 vCPUs (AMD EPYC, Intel Xeon)."]}